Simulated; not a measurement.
{"material": "amorphous As₄₀Se₆₀", "family": "infrared chalcogenide glasses", "design": {"base": "Se", "second": "As", "second_percent": 40, "third": null, "third_percent": 0, "fourth": null, "fourth_percent": 0}, "nominal_atomic_percent": {"As": 40.0, "Se": 60.0}, "method": "One cell of this glass, which learned potentials quenched from the melt and DFT then relaxed. One cell's values scatter about the glass's. The melts were cooled under a load, which was chosen to bring six trial glasses near their measured densities. So fast a quench leaves more disorder than a real glass has, and the composition may really crystallise or unmix. VASP then calculated the cells in r²SCAN+rVV10 at one k-point, without spin. A cell counts as relaxed if no force is over 0.15 eV/Å. A learned potential proposes how the ions follow a strain or a field, and directions in which it slides are pinned. That can leave one cell's modulus a fifth too high. The moduli are Voigt's averages, an upper bound. Neighbours are counted within 0.4 Å of the sum of their covalent radii but not across four-membered rings, and their means are over the atoms. The mean bond length averages each kind of bond's median. The formation energy is from the elements' crystals and molecules, whose runs had their own cutoff and k-meshes, with no correction. The electrons' responses are plain r²SCAN's. The spectrum is of independent electrons on a finer mesh, with the empty bands raised by HSE06's shift. Tauc's line is fitted where α is 100,000 to 400,000 per cm. The index is at 1550 nm, from that spectrum alone. The index leaves out the defects' absorption, below the Tauc gap or under 0.25 eV in r²SCAN. A nearly gapless cell's index can be a fifth from the others'.", "check_against_measurements": {"summary": "Against measurements on chalcogenide films and glasses, this method's mean error, and its root-mean-square error in a change, were: density 3% low and 4% (32 cases, and 1 with no value); Young's modulus 14% low and 20% (32 cases); index 7% high and 11% (18 cases); dielectric constant κ 4% high and 24% (8 cases, and 2 with no value); Tauc gap 22% low and 29% (27 cases). Over amorphous materials of all sorts, they were 1% high and 2% for 50 bond lengths, and 1% high and 13% for 53 coordination numbers. Between like materials the Tauc gap did no better than predicting no change. There were too few cases to judge dielectric constant κ. No formation energy or thermal conductivity was compared.", "properties": {"density": {"bar": "met", "least_change_taken_as_resolved": "10%"}, "Young's modulus": {"bar": "missed, with an error in a change of 20%, against a bar of 13% and 44% for predicting no change", "least_change_taken_as_resolved": "22%"}, "refractive index": {"bar": "missed, with an error in a change of 11%, against a bar of 3.5% and 22% for predicting no change", "least_change_taken_as_resolved": "13%"}, "mean bond length": {"bar": "missed, with an error in a change of 2.7% among films, against a bar of 2% and 22% for predicting no change", "least_change_taken_as_resolved": "4%"}, "mean coordination number": {"bar": "missed, with an error in a change of 13% (15% among films), against a bar of 10% and 69% for predicting no change", "least_change_taken_as_resolved": "17%"}}, "failed": {"Tauc gap, between like materials": "an error in a change of 29%, against a bar of 9% and 24% for predicting no change"}}, "atoms_in_the_cell": {"As": 40, "Se": 60}, "density_g_per_cm3": 4.487, "youngs_modulus_gpa": 14.786, "mean_coordination": 2.4, "mean_bond_length_angstrom": 2.426, "formation_energy_ev_per_atom": -0.036, "bulk_modulus_gpa": 13.965, "shear_modulus_gpa": 5.586, "failures": [], "structure_from_the_learned_potential": {"cubic_cell_side_angstrom": 14.145, "positions_angstrom": {"As": [[3.745, 9.433, 12.303], [1.018, 11.816, 6.397], [1.724, 6.23, 7.219], [4.381, 11.993, 1.467], [5.791, 7.264, 0.419], [3.079, 0.495, 6.273], [4.531, 4.319, 1.971], [9.713, 5.095, 11.858], [11.719, 13.288, 1.026], [5.21, 7.648, 6.642], [7.11, 2.635, 0.2], [13.565, 3.586, 6.264], [7.997, 10.971, 11.325], [9.241, 0.152, 4.344], [11.603, 7.518, 13.182], [11.757, 10.957, 6.166], [1.006, 0.084, 12.283], [7.684, 12.823, 8.224], [10.034, 8.441, 5.057], [13.163, 5.774, 1.311], [3.678, 2.624, 12.332], [7.678, 11.655, 2.78], [10.759, 2.211, 8.538], [3.1, 6.915, 10.528], [11.452, 0.596, 5.371], [13.829, 0.287, 8.487], [8.051, 6.607, 2.814], [3.754, 8.794, 3.832], [1.52, 2.442, 3.504], [1.437, 8.585, 4.563], [4.87, 12.282, 9.991], [7.73, 4.623, 6.723], [10.13, 6.467, 8.626], [4.138, 12.023, 4.032], [8.165, 2.356, 10.797], [7.201, 3.364, 4.622], [1.706, 3.156, 9.649], [11.023, 9.413, 9.969], [11.476, 11.647, 12.44], [8.437, 0.567, 0.82]], "Se": [[13.635, 0.455, 1.693], [4.265, 6.584, 4.615], [5.521, 3.827, 6.268], [6.337, 10.85, 8.654], [6.176, 10.438, 1.306], [7.804, 1.398, 5.832], [4.169, 0.28, 4.115], [9.898, 2.735, 12.447], [0.965, 6.446, 9.508], [7.647, 4.735, 10.629], [12.791, 8.785, 11.545], [9.778, 1.657, 2.561], [10.803, 14.042, 7.582], [1.319, 3.298, 12.026], [11.571, 14.044, 12.884], [6.003, 12.04, 12.142], [13.009, 5.51, 13.059], [8.097, 6.426, 0.419], [0.854, 14.083, 5.542], [2.446, 10.544, 1.07], [11.106, 3.584, 6.588], [6.757, 13.851, 2.271], [5.877, 0.115, 8.972], [12.732, 11.224, 0.309], [9.11, 12.826, 10.213], [5.019, 2.049, 1.286], [2.523, 3.022, 5.584], [1.9, 0.724, 9.246], [10.955, 4.781, 1.3], [2.121, 4.31, 2.029], [9.329, 10.968, 13.389], [4.631, 6.088, 8.272], [9.366, 10.544, 6.096], [4.104, 3.287, 10.035], [7.543, 6.994, 6.317], [9.112, 8.757, 2.853], [13.372, 3.19, 3.896], [11.403, 5.057, 10.116], [0.972, 10.911, 4.122], [6.485, 1.509, 12.306], [3.554, 9.225, 9.893], [1.805, 8.644, 6.956], [12.226, 9.305, 4.486], [5.834, 8.065, 12.314], [1.998, 7.817, 12.614], [12.132, 12.62, 4.438], [1.377, 13.857, 0.529], [11.856, 8.087, 8.112], [9.99, 5.222, 3.398], [6.392, 11.478, 4.793], [13.408, 12.371, 9.782], [12.736, 8.142, 1.103], [12.814, 2.085, 9.786], [3.284, 11.943, 6.988], [0.969, 11.977, 11.352], [3.421, 0.177, 12.256], [2.941, 8.295, 1.598], [4.557, 5.29, 13.925], [13.621, 5.978, 6.206], [9.132, 7.929, 10.302]]}}, "structure_relaxed_by_dft": {"cubic_cell_side_angstrom": 14.199, "positions_angstrom": {"As": [[3.744, 9.492, 12.347], [1.235, 11.909, 6.391], [1.49, 6.184, 7.377], [4.221, 11.927, 1.512], [5.868, 7.259, 0.336], [3.041, 0.816, 6.28], [4.603, 4.395, 1.882], [9.74, 5.282, 11.647], [11.775, 13.509, 1.21], [5.086, 7.678, 6.778], [7.112, 2.648, 0.115], [13.468, 3.514, 6.331], [8.18, 11.201, 11.408], [9.276, 0.191, 4.256], [11.615, 7.512, 13.318], [11.876, 10.843, 6.07], [1.043, 14.192, 12.419], [7.757, 12.957, 8.301], [9.993, 8.323, 4.97], [13.222, 5.442, 0.989], [3.683, 2.53, 12.412], [7.628, 11.732, 2.707], [10.662, 1.911, 8.311], [3.284, 6.886, 10.488], [11.59, 0.44, 5.138], [13.803, 0.089, 8.521], [8.1, 6.595, 2.703], [3.747, 8.769, 3.929], [1.54, 2.573, 3.481], [1.395, 8.519, 4.606], [4.986, 12.31, 10.082], [7.839, 4.801, 6.882], [10.479, 6.843, 8.378], [4.325, 12.262, 4.352], [7.991, 2.66, 10.648], [7.31, 3.459, 4.809], [1.621, 3.094, 9.785], [11.182, 9.637, 10.167], [11.572, 11.79, 12.725], [8.44, 0.595, 0.74]], "Se": [[13.775, 0.545, 1.819], [4.29, 6.584, 4.71], [5.697, 3.855, 6.535], [6.509, 10.922, 8.759], [5.945, 10.343, 1.569], [7.993, 1.433, 5.909], [4.406, 0.466, 4.315], [9.84, 2.904, 12.205], [1.023, 6.489, 9.724], [7.494, 5.032, 10.712], [12.807, 9.015, 11.928], [9.652, 1.79, 2.516], [10.917, 13.871, 7.324], [1.279, 3.193, 12.161], [11.737, 0.004, 13.092], [6.134, 12.154, 12.218], [12.83, 5.394, 12.802], [8.142, 6.383, 0.309], [0.934, 14.115, 5.421], [2.324, 10.54, 1.197], [11.065, 3.256, 6.315], [6.691, 13.893, 2.101], [5.897, 0.131, 9.036], [12.615, 11.315, 0.652], [9.216, 13.117, 10.278], [5.033, 2.101, 1.235], [2.597, 3.114, 5.586], [1.785, 0.66, 9.338], [10.897, 4.729, 1.142], [2.182, 4.408, 2.017], [9.324, 11.189, 13.549], [4.479, 6.014, 8.36], [9.506, 10.329, 6.25], [4.049, 3.104, 10.083], [7.451, 7.191, 6.535], [9.059, 8.807, 2.786], [13.488, 3.448, 3.907], [11.26, 5.004, 9.744], [0.977, 10.886, 4.21], [6.46, 1.608, 12.207], [3.641, 9.221, 9.933], [1.626, 8.575, 7.0], [12.249, 9.071, 4.504], [5.922, 8.197, 12.348], [2.105, 7.883, 12.79], [12.017, 12.425, 4.229], [1.395, 13.851, 0.652], [12.304, 8.436, 8.408], [10.11, 5.305, 3.283], [6.582, 11.602, 4.883], [13.329, 12.348, 10.04], [13.023, 7.845, 1.07], [12.69, 1.918, 9.639], [3.601, 11.826, 6.688], [1.005, 11.967, 11.395], [3.467, 0.046, 12.367], [2.955, 8.288, 1.623], [4.55, 5.335, 13.887], [13.327, 5.893, 6.684], [9.313, 8.102, 10.125]]}}, "run_times": ["melt and quench on a learned NEP in LAMMPS, and an anneal on PET-MAD-S 1.6, 6 runs (100 atoms): 1,158 to 1,281 s each on 4 vCPUs (AMD EPYC).", "r²SCAN+rVV10 relaxation in VASP, 6 runs (100 atoms): 591 to 2,623 s each on 16 vCPUs (AMD EPYC, Intel Xeon).", "r²SCAN response to a field in VASP, 3 runs (100 atoms): 1,380 to 2,401 s each on 16 vCPUs (AMD EPYC, Intel Xeon).", "r²SCAN+rVV10 force constants in VASP, 3 runs (100 atoms): 415 to 450 s each on 16 vCPUs (AMD EPYC, Intel Xeon).", "r²SCAN+rVV10 elastic constants in VASP, 6 runs (100 atoms): 533 to 1,051 s each on 16 vCPUs (AMD EPYC, Intel Xeon).", "HSE06 levels in VASP, 4 runs (100 atoms): 165 to 238 s each on 16 vCPUs (AMD EPYC, Intel Xeon).", "r²SCAN optical spectrum in VASP, 4 runs (100 atoms): 398 to 748 s each on 16 vCPUs (AMD EPYC, Intel Xeon).", "r²SCAN response to a field in VASP, with no result: 75 s on 16 vCPUs (AMD EPYC)."]}